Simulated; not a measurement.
{"formula": "Ag14ZnSb", "space_group": "Amm2", "property": "orbital make-up of the electronic states", "method": {"name": "r²SCAN, with Löwdin's projections of the states", "program": "our DFT code", "known_error": "In our tests on 61 crystals, our DFT code and VASP agreed within 0.05 eV on a centre and 1 point on a share nine times in ten, but another choice of orbitals often changes a share by 10 to 60% of itself, and typically moves a centre by 0.1 eV, or by 0.3 for an early metal's d and 0.7 for a metal's p."}, "notes": ["Our DFT code projects the states on free atoms' orbitals, made orthogonal by Löwdin's method, and our own script averages over energy, so counts and shares are approximate.", "A shell's centre is the mean energy of the middle 80% of its filled states, over all its element's atoms, and its marks are the means around their 10% and 90% points. Its count includes its share of the bonds, so a formally empty shell has one too.", "In our tests against measurement (in arXiv:1505.05245 and arXiv:2007.11150), r²SCAN put the d states of Zn and Cd 1.6 to 3.2 eV too high.", "Energies are from the Fermi level, and states are counted down to −12 eV, or −17 for Zn 3d, Sb 5s and Sb 5p. A shell may have gaps between its marks, so its centre is a mean and needn't be a level. Weight in a distant band can pull a mark far out, and the centre too.", "Densities of states are of both spins, and are converged to about 5%, except beside narrow peaks and in dips. Those at the Fermi level are averaged over about 0.1 eV, so beside a steep edge they take in its tail.", "These states are calculated without spin–orbit coupling, which would split Sb 5p."], "caution": "Some of these results are doubtful; see the notes after them.", "structure": {"cell": {"a": 9.521, "b": 5.861, "c": 10.108}, "sites": [["Ag", "2a", 0, 0, 0], ["Ag", "2a", 0, 0, 0.4998], ["Ag", "4c", 0.2435, 0, 0.6663], ["Ag", "4c", 0.2512, 0, 0.1691], ["Ag", "4d", 0, 0.2482, 0.2497], ["Ag", "4e", 0.5, 0.2481, 0.5835], ["Ag", "8f", 0.247, 0.2448, 0.4185], ["Zn", "2b", 0.5, 0, 0.3306], ["Sb", "2b", 0.5, 0, 0.8344]], "relaxed_in": "r²SCAN", "starting_structure": "a calculated one from the Alexandria database"}, "values": {"filled_shells": {"Ag 4d": {"electrons_per_atom": 9.9, "centre_eV": -4.83, "lower_mark_eV": -6.2, "upper_mark_eV": -3.5}, "Zn 3d": {"electrons_per_atom": 10.0, "centre_eV": -7.77, "lower_mark_eV": -7.8, "upper_mark_eV": -7.3}, "Sb 5s": {"electrons_per_atom": 1.8, "centre_eV": -9.7, "lower_mark_eV": -11.3, "upper_mark_eV": -2.5}, "Sb 5p": {"electrons_per_atom": 3.9, "centre_eV": -3.98, "lower_mark_eV": -7.0, "upper_mark_eV": -0.8}}, "states_at_the_fermi_level_per_eV_per_atom": 0.24, "mean_states_per_eV_per_atom_in_ranges_from_the_fermi_level": {"−1.5 to 0 eV": 0.26, "−0.3 to 0 eV": 0.27, "0 to 0.3 eV": 0.25, "0 to 1.5 eV": 0.26}, "shares_at_the_fermi_level_percent": {"Ag 4d": 13, "Sb 5p": 11, "Sb 5s": 1, "the rest": 75}, "states_at_the_fermi_level_per_eV_per_atom_of_its_element": {"Ag 4d": 0.035, "Zn 3d": 0.005, "Sb 5s": 0.052, "Sb 5p": 0.43}}, "ground_state": {"method": "r²SCAN", "program": "our DFT code", "energy_above_hull_meV_per_atom": 39, "magnetic_order": "none"}, "notes_on_the_results": {"notes": ["Within 1.5 eV of the Fermi level the density of states, per eV and atom and averaged over about 0.1 eV, is highest (0.32) at −0.40 eV. Within 1.5 eV of the Fermi level it is lowest (0.21) at −1.20 eV.", "The rest of the states lies in shells that aren't named, such as most elements' outer s, or in no orbital, as between the atoms. At the Fermi level it is so large that the named shells are a poor description. Most metals' empty p shells aren't projected on, so their neighbours' counts and shares take in part of that weight."]}, "run_times": {"this_property": ["Our DFT code, r²SCAN single point with density of states (16 atoms, 196 k-points, 1,183-point k-mesh for the density of states): 3.4 min on 16 vCPUs (Intel Xeon)."]}}